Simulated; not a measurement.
{"formula": "Na4Rh3TcS8", "space_group": "R-3m", "property": "band gap", "method": {"name": "HSE06, without phonons or spin–orbit coupling", "program": "dft", "known_error": "In our one test on a magnet of a 4d or 5d metal HSE06's gap was about 2 eV wider than the measured one, and in 44 magnetic insulators of 3d metals it missed by 0.7 eV on average."}, "notes": ["The remaining notes are on the crystal's structure and ground state.", "r²SCAN can give a metal moments that are too large, or that the real one lacks, and can choose the wrong order."], "caution": "Some of these results are doubtful; see the notes after them.", "values": {"band_gap_eV": 0.95, "gap_type": null, "least_direct_gap_eV": null}, "structure": {"cell": {"a": 7.245, "c": 18.811}, "sites": [["Na", "3a", 0, 0, 0], ["Na", "9e", 0.5, 0, 0], ["Rh", "9d", 0.5, 0, 0.5], ["Tc", "3b", 0, 0, 0.5], ["S", "6c", 0, 0, 0.2306], ["S", "18h", 0.1647, 0.8353, 0.102]], "relaxed_in": "r²SCAN", "starting_structure": "a calculated one from the Alexandria database"}, "ground_state": {"method": "r²SCAN", "program": "dft", "energy_above_hull_meV_per_atom": 54, "band_gap_eV": 0.0, "magnetic_order": "antiferromagnetic", "kind_of_order_is_decided_in_this_method": false}, "notes_on_the_results": {"notes": ["Whether the gap is direct is left open, since the calculated cell, of 32 atoms, is nearly 8 copies of a smaller one, whose bands it folds together.", "HSE06's state is the lower of two that were found with the d or f orbitals filled differently, by 12 meV per atom.", "HSE06 can hold up moments and open a false gap in a compound of a 4d or 5d metal that is really a metal, as many ruthenates and molybdates are.", "The structure was relaxed as a metal's, since r²SCAN leaves it no gap.", "The remaining notes are on the crystal's structure and ground state.", "The magnetic order is undecided, since the lowest states are too close to rank with confidence.", "The Tc ions lie on a symmetry axis and, by a rough count from the net moment, may have their d level partly filled. Uniform strains that split it led to no clearly lower state, but no run started from a Jahn–Teller distortion that alternates from ion to ion. So r²SCAN could have missed a gap that needs such a distortion, or an order of the orbitals or charges.", "The ground state's Fermi level lies about 0.4 eV above a gap of about 0.5 eV, with 2 electrons between them for every 32 atoms."]}, "run_times": {"this_property": ["HSE06 single point with band energies (32 atoms, 32 k-points, bands at 3 k-points, spin-polarised): 14 min on 32 vCPUs (Intel Xeon).", "PBEsol+U single point, 5 runs (32 atoms, 4 k-points, spin-polarised): 21 to 42 s each on 4 vCPUs (Intel Xeon), summing to 2.8 min.", "PBEsol+U search for the lowest filling of the orbitals (32 atoms, 4 k-points, spin-polarised, light settings): 8.1 min on 4 vCPUs (Intel Xeon).", "PBEsol+U single point (32 atoms, 4 k-points, spin-polarised): 15 s on 4 vCPUs (Intel Xeon).", "HSE06 single point with band energies (32 atoms, 32 k-points, bands at 3 k-points, spin-polarised): 3.2 min on 32 vCPUs (Intel Xeon).", "Together these used 9.8 vCPU-hours."]}}